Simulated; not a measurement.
{"formula": "YPd9Ag2", "space_group": "P4/mmm", "property": "plasma frequency and Fermi velocity", "method": {"name": "r²SCAN", "program": "The DFT code and BoltzTraP2 26.3.1", "known_error": "In our tests on 28 metals, its plasma frequencies missed the measured ones by 13% in the median and were mostly too high, most of all in the magnets Fe and FeSn, at 1.7 and 2.6 times the measured."}, "notes": ["BoltzTraP2 interpolated the bands from 4608 irreducible k-points. The sums over the Fermi surface are at 300 K, without spin–orbit coupling. The plasma frequency is Drude's, unscreened. All electrons are taken to have one mean free path λ, which isn't calculated. Correlations that make electrons heavier are left out."], "structure": {"cell": {"a": 4.016, "c": 11.932}, "sites": [["Y", "1a", 0, 0, 0], ["Pd", "1c", 0.5, 0.5, 0], ["Pd", "2e", 0, 0.5, 0.5], ["Pd", "2h", 0.5, 0.5, 0.3368], ["Pd", "4i", 0, 0.5, 0.1741], ["Ag", "2g", 0, 0, 0.3387]], "relaxed_in": "r²SCAN", "starting_structure": "a calculated one from the Alexandria database"}, "values": {"plasma_frequency_eV": 4.12, "rms_fermi_velocity_1e5_m_per_s": 3.45, "resistivity_times_mean_free_path_1e-16_ohm_m2": 13.2, "lowest_plasma_frequency_eV": 3.66, "highest_plasma_frequency_eV": 4.33, "resistivity_times_mean_free_path_along_best_axis_1e-16_ohm_m2": 12.2, "resistivity_times_mean_free_path_along_worst_axis_1e-16_ohm_m2": 15.8}, "ground_state": {"method": "r²SCAN", "program": "dft", "energy_above_hull_meV_per_atom": 18, "magnetic_order": "none"}, "notes_on_the_results": {"notes": ["The plasma frequency is 4.33 eV in the ab plane and 3.66 along c, with a root mean square of 4.12. On their own k-mesh, these sums have 0.87 states per eV and atom at the Fermi level.", "The resistivity times λ is 12.2 × 10⁻¹⁶ Ω m² in the ab plane and 15.8 along c, with a harmonic mean of 13.2."]}, "run_times": {"this_property": ["r²SCAN single point with band energies (12 atoms, 256 k-points, bands at 50 k-points): 31 s on 4 vCPUs (Intel Xeon).", "r²SCAN single point with band energies, 18 runs (12 atoms, 256 k-points): from 11 s (bands at 115 k-points) to 69 s (bands at 659 k-points) on 16 vCPUs, summing to 8.8 min.", "BoltzTraP2, band interpolation and Boltzmann transport, 5 runs (12 atoms, 10 bands): from 6 s (115 irreducible k-points) to 27 s (1,734 irreducible k-points) on 4 vCPUs (Intel Xeon), summing to 57 s.", "BoltzTraP2, band interpolation and Boltzmann transport (12 atoms, 10 bands, 4,608 irreducible k-points): 1.9 min on 32 vCPUs (AMD EPYC).", "Together these used 3.4 vCPU-hours."]}}